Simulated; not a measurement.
{"formula": "Hf2ZrB6", "space_group": "P6/mmm", "property": "Bader charges", "method": {"name": "r²SCAN, with Bader's analysis of the density", "program": "our DFT code", "known_error": "In our tests on over 100 crystals, our DFT code's and VASP's mean charges of an element differed by 0.01 e in the median, and by about 0.3 e at most, in perchlorates, where our DFT code's match a calculation with all the electrons."}, "notes": ["A Bader charge is not an oxidation state: in a salt it's usually smaller, and in an alloy it also counts how the atoms share the space.", "Our own script averages the atoms' charges, and gives any maximum of the density on a bond between two like atoms of a non-metal or metalloid to those atoms.", "Electrons between the atoms, as in an electride, count as an atom's unless the density has a maximum there.", "The values leave out spin–orbit coupling."], "structure": {"cell": {"a": 5.451, "c": 3.503}, "sites": [["Hf", "2c", "1/3", "2/3", 0], ["Zr", "1a", 0, 0, 0], ["B", "6k", 0.3346, 0, 0.5]], "relaxed_in": "r²SCAN", "starting_structure": "a calculated one from the Alexandria database"}, "values": {"mean_charges_e": {"Hf": 1.68, "Zr": 1.64, "B": -0.84}, "mean_basin_volumes_Å3": {"Hf": 11.6, "Zr": 11.6, "B": 9.2}}, "ground_state": {"method": "r²SCAN", "program": "our DFT code", "energy_above_hull_meV_per_atom": 1, "magnetic_order": "none"}, "run_times": {"this_property": ["Our DFT code, r²SCAN single point with Bader charges (9 atoms, 1,134 k-points): 15 s on 4 vCPUs (AMD EPYC)."]}}